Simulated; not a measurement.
{"formula": "Ti5Mn4Ru", "space_group": "P4/mmm", "property": "Mössbauer parameters", "of": {"nucleus": "99Ru"}, "method": {"name": "r²SCAN", "program": "dft", "known_error": "In our tests its isomer shifts missed 11 measured ones by 0.06 mm/s on average, of a range of 1.9."}, "notes": ["The parameters are for atoms at rest. Velocities are for the γ ray of 89.4 keV. The coupling is eQVzz, for the excited level's tabulated quadrupole moment Q of +231 mb (Stone, IAEA, INDC(NDS)-0833, 2021).", "The hyperfine field rests on the calculated magnetic order, leaves out its orbital and dipolar parts, which can be as large, and isn't given as a value. In our tests on two oxides, with parallel spins, it was 0.9 and 2.9 times the measured one.", "The isomer shift is against Ru metal, from the density at the nucleus by a straight line that is fitted to the measured shifts of 11 sites. Four of those are complex ions, which we calculated in salts of our own choice. We haven't compared this nucleus's calculated couplings with measured ones.", "The gradients are those of the magnetic state, whose order, uneven filling of the orbitals or slight distortion can give a site a gradient or an asymmetry that the structure's symmetry forbids.", "The remaining notes are on the crystal's structure and ground state.", "r²SCAN can give a metal moments that are too large, or that the real one lacks, and can choose the wrong order."], "caution": "The crystal's structure or ground state is in some doubt; see the notes after the results.", "structure": {"cell": {"a": 3.033, "c": 15.149}, "sites": [["Ti", "1a", 0, 0, 0], ["Ti", "2g", 0, 0, 0.201], ["Ti", "2g", 0, 0, 0.3985], ["Mn", "2h", 0.5, 0.5, 0.1003], ["Mn", "2h", 0.5, 0.5, 0.2982], ["Ru", "1d", 0.5, 0.5, 0.5]], "relaxed_in": "r²SCAN", "starting_structure": "a calculated one from the Alexandria database"}, "values": {"sites": {"Ru": {"isomer_shift_mm_per_s": 0.07, "quadrupole_coupling_mm_per_s": 0.05, "Vzz_1e21_V_per_m2": 0.59, "asymmetry": 0, "Vzz_axis": "along c", "contact_hyperfine_field_T": null}}}, "ground_state": {"method": "r²SCAN", "program": "dft", "energy_above_hull_meV_per_atom": 2, "magnetic_order": "ferrimagnetic", "kind_of_order_is_decided_in_this_method": false}, "notes_on_the_results": {"notes": ["At Ru the calculation gives a contact hyperfine field of −3.3 T, counted as positive along the crystal's net spin moment.", "By Löwdin's projections, Ru's d orbitals hold 7.47 electrons, and dxy + dx²−y² − (dxz + dyz)/2 − dz² is +0.01, with z along the axis of Vzz. These counts move charge from anions to cations, so they compare only between sites with like neighbours, and to about 0.03 electron. A positive imbalance makes Vzz more positive, but uneven p orbitals, which aren't counted, often outweigh it.", "The remaining notes are on the crystal's structure and ground state.", "The magnetic order is undecided, since the lowest states are too close to rank with confidence."]}, "run_times": {"this_property": ["r²SCAN single point with electric field gradients, 2 runs (10 atoms, spin-polarised): 55 s (1,350 k-points) and 89 s (2,888 k-points) on 16 vCPUs (AMD EPYC).", "r²SCAN single point (10 atoms, 676 k-points, spin-polarised): 33 s on 16 vCPUs (AMD EPYC).", "Together these used 47 vCPU-minutes."]}}